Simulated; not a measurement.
{"formula": "Rh2Pd3Pt3", "space_group": "Immm", "property": "Bader charges", "method": {"name": "r²SCAN, with Bader's analysis of the density", "program": "our DFT code", "known_error": "In our tests on over 100 crystals, our DFT code's and VASP's mean charges of an element differed by 0.01 e in the median, and by about 0.3 e at most, in perchlorates, where our DFT code's match a calculation with all the electrons."}, "notes": ["A Bader charge is not an oxidation state: in a salt it's usually smaller, and in an alloy it also counts how the atoms share the space.", "Our own script averages the atoms' charges, and gives any maximum of the density on a bond between two like atoms of a non-metal or metalloid to those atoms.", "Electrons between the atoms, as in an electride, count as an atom's unless the density has a maximum there.", "The values leave out spin–orbit coupling.", "The remaining notes are on the crystal's structure and ground state.", "The magnetic orders were compared without spin–orbit coupling, which is strong on Rh, and can change which is lowest.", "r²SCAN can give a metal moments that are too large, or that the real one lacks, and can choose the wrong order."], "structure": {"cell": {"a": 3.872, "b": 3.915, "c": 15.676}, "sites": [["Rh", "4i", 0, 0, 0.2502], ["Pd", "2a", 0, 0, 0], ["Pd", "4j", 0.5, 0, 0.1278], ["Pt", "2c", 0.5, 0.5, 0], ["Pt", "4j", 0.5, 0, 0.372]], "relaxed_in": "r²SCAN", "starting_structure": "a calculated one from the Alexandria database"}, "values": {"mean_charges_e": {"Rh": 0.18, "Pd": 0.08, "Pt": -0.21}, "mean_basin_volumes_Å3": {"Rh": 13.9, "Pd": 14.0, "Pt": 16.4}}, "ground_state": {"method": "r²SCAN", "program": "our DFT code", "energy_above_hull_meV_per_atom": 19, "magnetic_order": "ferromagnetic"}, "run_times": {"this_property": ["Our DFT code, r²SCAN single point with Bader charges (8 atoms, 800 k-points, spin-polarised): 38 s on 16 vCPUs (AMD EPYC)."]}}